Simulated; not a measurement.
{"formula": "Pt2Si0.75Sn2.25", "space_group": "P6_3/mmc", "property": "random alloy", "of": {"alloy": "Pt2(Si1-xSnx)3", "x": 0.75}, "method": {"name": "r²SCAN on a special quasirandom cell of 60 atoms, at 0 K and without the entropy of mixing", "program": "The DFT code, and icet 4.0 for the arrangement", "known_error": "We have no test on such alloys, and in our tests on eight alloys of two metals, the mixing energy missed the measured or fitted one by 17 meV per atom on average, and by 48 in Cu–Au."}, "notes": ["Neither end member was found to have moments, and the cell was calculated without spin.", "Si is spread evenly over 2 kinds of site, though real atoms may prefer one.", "The formation energy is relative to fcc Pt, grey Sn and diamond Si.", "r²SCAN puts grey tin, the reference for Sn, about 0.1 eV per atom too far below white tin, the metal (against the real difference in Mehl et al., arXiv:2010.07168). So a metal's formation energy can be about 0.1 eV too high for each Sn atom, as our fit to measured intermetallics also finds, with a wide scatter. That changes its energy above the hull only where elemental Sn is a competing phase."], "values": {"mixing_energy_meV_per_atom": 44.8, "interaction_parameter_eV_per_shared_site": 0.398, "formation_energy_eV_per_atom": -0.473, "density_g_per_cm3": 11.12, "volume_Å3_per_atom": 20.26, "volume_above_vegards_law_percent": 1.0}, "structure": {"cell": {"a": 4.274, "c": 12.81}, "sites": [["Pt", "4f", "1/3", "2/3", 0.1407], [{"Si": 0.25, "Sn": 0.75}, "2b", 0, 0, 0.25], [{"Si": 0.25, "Sn": 0.75}, "4f", "1/3", "2/3", 0.5705]], "relaxed_in": "r²SCAN", "starting_structure": "one between the relaxed Pt2Si3 and Pt2Sn3, both begun in the structure of Pt2Si3, which is a calculated one from the Materials Project"}, "ground_state": {"method": "r²SCAN", "program": "dft", "energy_above_hull_meV_per_atom": 59}, "notes_on_the_results": {"notes": ["Among measured and predicted phases the hull is of PtSn2 (Fm-3m), PtSi (Pnma) and Pt2Sn3 (P6_3/mmc), and lies 14 meV per atom below the end members in this structure, from which the mixing energy is taken.", "The mixing energy takes the end members on the cell's own k-points, and would be 44.1 meV per atom with them on their usual meshes. In our tests on small cells of metals, the k-points left errors of up to 4 meV per atom in the mixing energy.", "The structure is the supercell's average, in Pt2Si3's symmetry, and the atoms lie up to 0.62 Å from its sites. A learned potential took the relaxation's first steps, and DFT finished it."]}, "run_times": {"this_property": ["r²SCAN single point, 5 runs (10 atoms): from 7 s (72 k-points, spin-polarised) to 16 s (243 k-points, spin-polarised, light settings) on 4 vCPUs, summing to 56 s.", "r²SCAN relaxation (10 atoms, 300 k-points, 5 steps): 11 s on 4 vCPUs (AMD EPYC).", "r²SCAN single point with band energies (10 atoms, 400 k-points, bands at 152 k-points): 8 s on 16 vCPUs (AMD EPYC).", "r²SCAN single point with density of states (10 atoms, 192 k-points, 1,536-point k-mesh for the density of states): 14 s on 4 vCPUs (AMD EPYC).", "r²SCAN+SOC single point with density of states (10 atoms, 192 k-points, 1,536-point k-mesh for the density of states): 12 s on 16 vCPUs (AMD EPYC).", "The learned potential PET-MAD, first guess at the structure, which DFT may not use (10 atoms): 10 s on 4 vCPUs (Intel Xeon).", "r²SCAN single point, 5 runs (10 atoms): from 8 s (192 k-points, light settings) to 18 s (484 k-points) on 4 vCPUs (AMD EPYC), summing to 64 s.", "r²SCAN single point, 3 runs: from 27 s (10 atoms, 540 k-points) to 4.0 min (60 atoms, 90 k-points) on 16 vCPUs (AMD EPYC), summing to 5.0 min.", "r²SCAN relaxation, 3 runs: from 9 s (10 atoms, 243 k-points, 4 steps) to 4.7 min (60 atoms, 45 k-points, 7 steps) on 16 vCPUs (AMD EPYC), summing to 5.0 min.", "r²SCAN single point with band energies (10 atoms, 243 k-points, bands at 101 k-points): 9 s on 16 vCPUs (AMD EPYC).", "The learned potential PET-MAD, relaxations of the shaken end members, with the choice of their supercell (60 atoms): 45 s on 4 vCPUs (Intel Xeon).", "icet and the learned potential PET-MAD, search for a special quasirandom structure, and its relaxation to start DFT from (60 atoms): 54 s on 4 vCPUs (Intel Xeon).", "Together these used 3.1 vCPU-hours.", "Of these, the runs added for a random alloy's supercell (methods run: r²SCAN, a learned potential) used 3.0 vCPU-hours.", "A calculation may also rest on runs that weren't added for it.", "Its runs, timed or not, include those on its pure end members."]}}